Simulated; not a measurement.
{"series": "Substitutional Hf at the 30° Shockley partial in diamond-cubic elements", "what_changes": "the host", "about": "These values are gathered from the members' own records, and the series may have further members that aren't given here. A pair of members is compared in the methods that have both. The methods disagree on it if two put it in opposite orders, each by more than any stated margin, and it's otherwise too close to tell if one is within that margin. Signs are counted likewise. A percentage is null where the mean size is within the margin. Agreement between methods doesn't show that they're right.", "quantities": [{"quantity": "the binding energy at the best place found, with the Fermi level at mid-gap unless a note says otherwise, in eV (positive for attraction)", "methods_and_checks": ["Plane-wave PAW DFT, on periodic arrays of dislocations 1 to 4 nm apart. r²SCAN relaxed the structures, and the other methods are single points. This kind of calculation missed its small check against measurements. In Si, r²SCAN binds neutral O 44% and neutral B 90% more strongly than measured, and neutral Au 53% more weakly, though measurements average over sites. A weaker check of sites, mostly against images of nitride alloys, passed with 9 of 10: in eight cases in GaN, AlN and diamond (four from one experiment) r²SCAN puts the solute on the observed side of the core, as its size alone would, and in GaN it picks the dislocation that gathers more Al, but not the one that gathers more Mg. Binding energies in other hosts, and the charge levels, are unchecked."], "members": [{"member": "Si", "r²SCAN": 1.12, "HSE06": 1.09, "dielectric-dependent r²SCAN hybrid": 1.09}, {"member": "Ge", "note": "Its record lists doubts.", "r²SCAN": 1.05, "HSE06": 1.11, "dielectric-dependent r²SCAN hybrid": 1.02}], "agreement": {"margin": 0.03, "all methods": {"on_each_member's_sign": {"agree": 2, "disagree": 0}, "on_each_pair's_order": {"agree": 0, "disagree": 0, "too_close_to_tell": 1}}, "HSE06 against r²SCAN": {"on_each_member's_sign": {"agree": 2, "disagree": 0}, "on_each_pair's_order": {"agree": 0, "disagree": 0, "too_close_to_tell": 1}, "mean_difference": 0.015, "mean_absolute_difference_as_percent_of_the_mean_size": 4.1, "mean_absolute_difference_in_changes_between_members_as_percent_of_their_mean_size": 128.6}, "dielectric-dependent r²SCAN hybrid against r²SCAN": {"on_each_member's_sign": {"agree": 2, "disagree": 0}, "on_each_pair's_order": {"agree": 1, "disagree": 0}, "mean_difference": -0.03, "mean_absolute_difference_as_percent_of_the_mean_size": 2.8, "mean_absolute_difference_in_changes_between_members_as_percent_of_their_mean_size": 0.0}}}]}